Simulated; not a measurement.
{"material": "P6/mmm NbAu₂(10-10) on Pm-3m TaIr₃(111)", "family": "joints between two conductors", "design": {"substrate": "TaIr3", "film": "NbAu2", "fit": 1}, "method": "One abrupt interface between two stoichiometric slabs in vacuum, at 0 K, with the film strained to the substrate. Indices are on the axes of each space group's standard setting. Each crystal was relaxed beforehand in r²SCAN+rVV10 in VASP. The learned potential PET-MAD ranked its faces and endings, and with D3 chose the arrangement, and but for magnetic metals and some other magnets set the film's thinning and inner displacements and each slab's far face, which DFT holds as they are. r²SCAN+rVV10 in our DFT code (PAW, 480 eV, dipole correction) relaxed up to 6 Å on each side of the interface, and the same atoms of each slab alone, for up to three pairs of endings. The values are those of the pair with the highest work of separation less the cost of its two cuts, which is the potential's less what the bare slabs gain in DFT.", "check_against_measurements": {"summary": "The works were compared with published values for 30 pairs. The 6 pairs of solid elements, whose values rest on estimated surface energies, were 0.27 J/m² off (root mean square), but the 24 of a metal on a carbide, nitride or boride, mostly measured as liquid drops and then raised by 28% (the median by which the solid metals' calculated surface energies exceed their liquids' measured surface tensions), were 1.3 J/m² too high on average, and their differences hardly beat predicting none (1.15 against 1.26 J/m²). The work functions of 41 faces, nearly all of elements, were 0.31 eV off, and 0.11 eV too low on average. Works between other compounds, and the distance, are unchecked. About a fifth of the library was added after this comparison: most of its magnets, ordered alloys and semimetals, every crystal of over 24 atoms, and those with Pr, Nd or a noble gas.", "properties": {"work of separation": {"bar": "missed, with an error in a change of 1.18 J/m², against a bar of 0.45 and 1.44 for predicting no change", "least_change_taken_as_resolved": "1.45 J/m²"}, "contact potential": {"bar": "missed, with an error in a change of 0.41 eV, against a bar of 0.30 and 0.82 for predicting no change", "least_change_taken_as_resolved": "0.45 eV"}}}, "warnings": ["Nothing tests how far the two crystals would react in time, or whether this interface could be grown. Other faces, endings or oxygen contents can give very different values."], "substrate": {"formula": "TaIr3", "space_group": "Pm-3m", "lattice_lengths_A": [3.886, 3.886, 3.886], "face": "(111)", "cells_in_the_ending": 1, "outer_planes_before_relaxing": "TaIr₃, TaIr₃ at 2.2 Å", "on_the_relaxed_bare_face": "each element's outermost atom lies at a depth of 0.0 Å for Ir and 0.0 Å for Ta", "bare_work_function_eV": 5.44}, "film": {"formula": "NbAu2", "space_group": "P6/mmm", "lattice_lengths_A": [4.65, 4.65, 2.733], "face": "(10-10)", "cells_in_the_ending": 1, "outer_planes_before_relaxing": "Nb, Au at 1.3 Å, Au at 2.7 Å", "on_the_relaxed_bare_face": "each element's outermost atom lies at a depth of 0.0 Å for Nb and 0.9 Å for Au", "note": "The lattice lengths are the unstrained crystal's, and the bare levels the strained film's.", "bare_work_function_eV": 4.1}, "fit": "2 cells of NbAu₂(10-10) on 1 of TaIr₃(111), with [1-21-3] along [10-1], in 26.2 Å² and 42 atoms; the film is strained by +2.3% and +0.5% in the plane and −1.0% along its normal", "values": {"work_of_separation_J_per_m2": 5.39, "shortest_distance_across_A": 2.61, "contact_potential_eV": -1.34}, "standard_errors": {}, "definitions": {"work_of_separation_J_per_m2": "The energy to part the interface into two relaxed slabs, with the film still strained.", "shortest_distance_across_A": "The shortest distance between an atom of the substrate and one of the film.", "contact_potential_eV": "The film's work function less the substrate's, on the bare faces that join."}, "search": ["the learned potential PET-MAD, with D3's dispersion, relaxed 30 placings of 3 pairs of endings, and has a work of separation of 5.63 J/m² for this one", "TaIr₃ ends, before relaxing and in one cell of its face, in TaIr₃, TaIr₃ at 2.2 Å", "NbAu₂ ends, before relaxing and in one cell of its face, in Nb, Au at 1.3 Å, Au at 2.7 Å"], "other_endings": [], "bonding": "shortest distance across 2.61 Å (Nb–Ir, the film's atom first); contacts within 1.17 times their covalent radii and 0.7 Å of both atoms' shortest: Nb–Ir 22.9 per nm² at 2.61–3.22 Å, Nb–Ta 3.8 per nm² at 3.12 Å, Au–Ta 7.6 per nm² at 3.29 Å", "structure": {"cell_A": [[5.496, 0.0, 0.0], [-2.748, 4.759, 0.0], [0.0, 0.0, 38.4]], "symbols": "Ta Ir Ir Ir Ta Ir Ir Ir Ta Ir Ir Ir Ta Ir Ir Ir Ta Ir Ir Ir Ta Ir Ir Ir Au Au Nb Au Au Nb Au Au Nb Au Au Nb Au Au Nb Au Au Nb", "substrate_atoms": 24, "positions_from_the_learned_potential_A": [[2.75, 1.58, 7.44], [-1.36, 3.95, 7.41], [0.0, 1.61, 7.4], [1.36, 3.95, 7.4], [-0.0, 3.17, 9.53], [4.12, 0.79, 9.6], [2.75, 3.17, 9.6], [1.37, 0.79, 9.6], [2.75, 4.76, 11.85], [1.37, 2.38, 11.85], [0.0, 4.76, 11.85], [4.12, 2.38, 11.85], [2.74, 1.59, 14.07], [-1.38, 3.97, 14.11], [-0.0, 1.59, 14.08], [1.37, 3.97, 14.08], [0.04, 3.15, 16.33], [4.16, 0.77, 16.31], [2.74, 3.19, 16.36], [1.36, 0.79, 16.36], [-2.74, 4.76, 18.65], [1.39, 2.37, 18.7], [2.74, 0.01, 18.5], [4.1, 2.38, 18.5], [-1.18, 2.29, 31.0], [0.88, 1.09, 29.69], [-0.5, 3.47, 28.42], [0.88, 1.09, 27.02], [0.19, 4.66, 25.79], [1.55, 2.27, 24.36], [-1.19, 2.27, 23.14], [0.86, 1.06, 21.58], [-0.4, 3.4, 20.67], [0.2, 4.67, 31.0], [2.25, 3.47, 29.69], [3.62, 1.09, 28.42], [2.25, 3.47, 27.02], [-1.19, 2.28, 25.79], [-2.57, 4.65, 24.35], [0.18, 4.64, 23.15], [2.25, 3.47, 21.58], [3.54, 1.12, 20.73]], "relaxed_positions_A": [[2.75, 1.58, 7.44], [-1.36, 3.95, 7.41], [0.0, 1.61, 7.4], [1.36, 3.95, 7.4], [-0.0, 3.17, 9.53], [4.12, 0.79, 9.6], [2.75, 3.17, 9.6], [1.37, 0.79, 9.6], [2.75, 4.76, 11.85], [1.37, 2.38, 11.85], [0.0, 4.76, 11.85], [4.12, 2.38, 11.85], [2.75, 1.59, 14.07], [-1.37, 3.96, 14.11], [0.0, 1.58, 14.08], [1.38, 3.97, 14.08], [0.04, 3.15, 16.33], [4.16, 0.77, 16.32], [2.74, 3.18, 16.36], [1.37, 0.79, 16.36], [-2.73, 4.75, 18.64], [1.39, 2.37, 18.69], [2.74, 0.01, 18.5], [4.11, 2.38, 18.5], [-1.21, 2.28, 31.06], [0.84, 1.08, 29.75], [-0.53, 3.46, 28.48], [0.84, 1.08, 27.08], [0.15, 4.65, 25.85], [1.49, 2.21, 24.42], [-1.23, 2.29, 23.19], [0.83, 1.08, 21.64], [-0.44, 3.42, 20.69], [0.16, 4.66, 31.06], [2.22, 3.46, 29.75], [3.59, 1.08, 28.48], [2.22, 3.46, 27.08], [-1.22, 2.27, 25.85], [-2.55, 4.72, 24.38], [0.17, 4.65, 23.2], [2.23, 3.49, 21.63], [3.53, 1.13, 20.75]], "largest_force_eV_per_A": 0.021}, "run_times": ["structure search with the learned potential PET-MAD and D3 (42 atoms): 133 s on 16 vCPUs (AMD EPYC).", "r²SCAN+rVV10 relaxation of a slab in our DFT code, 3 runs (18 to 42 atoms): 25 to 150 s each on 16 vCPUs (AMD EPYC).", "r²SCAN+rVV10 single point of a slab in our DFT code, 3 runs (18 to 42 atoms): 23 to 105 s each on 16 vCPUs (AMD EPYC)."]}